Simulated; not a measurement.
{"formula": "MnSnO3", "space_group": "R3c", "property": "lattice thermal conductivity", "of": {"temperature_K": 600}, "method": {"name": "the phonons' Boltzmann equation with three-phonon, four-phonon and isotope scattering but none by spins, and wave-like tunnelling between branches, on forces from r²SCAN+U", "program": "The DFT code, phono3py 4.13 and FourPhonon 1.3, with our own scripts for the force constants", "known_error": "In our test of r²SCAN near 300 K on 7 crystals with such strongly damped phonons, it was typically a factor of 1.4 from the measured value, and mostly too low. None of those was a metal or a magnet, or held hydrogen."}, "notes": ["The crystal is taken as perfectly ordered, and any mixing of its elements on one kind of site, as in a solid solution, would usually lower the conductivity, and greatly if their masses differ widely.", "The conductivity is a mean over directions, for the perfect lattice as it is at 0 K, whether or not that survives to this temperature.", "The force constants were fitted to the forces in 142 randomly displaced supercells, with Born charges found by perturbation theory with PBEsol+U, on the crystal as relaxed in that, with a U of 3.9 eV on Mn.", "The forces are those of the antiferromagnetic state that was calculated, at 0 K. Heat that the spins carry is left out, and so is their scattering of phonons. That scattering would lower the lattice's part, above all where the spins are disordered. In our test at 300 K, MnF₂, MnO and MnTe, and NiO and Fe₂O₃ with a U, came out at 0.7 to 1.4 times their measured conductivities, but Cr₂O₃ at 3.4 times.", "The strongest bonds set the cubic forces' share, which says little of a loosely held atom.", "The carriers' medians are weighted by the heat that each mode carries, and that of the free path needn't be the product of the other two. These medians follow whichever modes still carry the heat, so more scattering can raise them.", "Branches are counted from the lowest at each wavevector.", "The phonons' mesh has 1,089 wavevectors, and a listed mode's share of the heat is that of all its equivalent wavevectors together. The modes nearest Γ also stand for the longer waves that the mesh misses, so their shares, and those of the lowest frequencies, depend on the mesh.", "Tunnelling between branches is in the conductivity, and is left out of the shares of the heat and of the medians.", "The grains' walls are taken to scatter every phonon. The values by axis within one grain have the bulk crystal's tunnelling.", "The heat capacity and the diffusivity too are the vibrations' alone.", "Wavevectors q are in the reciprocal axes of the conventional cell.", "The values leave out spin–orbit coupling.", "The remaining notes are on the crystal's structure and ground state.", "In our tests on oxides of divalent Mn or Ni, the gap in r²SCAN with a U was mostly too narrow, by up to 1.8 eV.", "r²SCAN+U can choose the wrong magnetic order, or give one to a crystal that really has none."], "caution": "Some of these results are doubtful; see the notes after them.", "values": {"conductivity_W_per_m_K": 5.2, "conductivity_by_axis_W_per_m_K": {"a": 5.2, "b": 5.2, "c": 5.3}, "isotopically_pure_conductivity_W_per_m_K": 5.3, "conductivity_in_100_nm_grains_W_per_m_K": 3.6, "conductivity_by_axis_within_one_100_nm_grain_W_per_m_K": {"a": 3.6, "b": 3.6, "c": 3.6}, "frequency_below_which_heat_is_carried_in_100_nm_grains_cm-1": {"50%": 89, "90%": 241}, "percent_of_heat_by_the_lowest_three_branches_in_100_nm_grains": 71, "lattice_thermal_diffusivity_mm2_per_s": 1.6, "isochoric_heat_capacity_MJ_per_m3_K": 3.28, "heat_carriers": {"median_free_path_nm": 34, "median_speed_km_per_s": 3.4, "median_lifetime_ps": 8.0, "percent_of_heat_capacity_that_carries_half_the_heat": 0.42}, "frequency_below_which_heat_is_carried_cm-1": {"50%": 65, "90%": 191}, "percent_of_heat_by_frequency_cm-1": {"0 to 50": 41, "50 to 100": 30, "100 to 150": 13, "150 to 200": 6, "200 to 250": 3, "250 to 300": 2, "over 300": 4}, "percent_of_heat_by_branch": {"1": 27, "2": 23, "3": 30, "4": 2, "5": 2, "6": 2, "7 to 30": 13}, "modes_that_carry_the_most_heat": [{"branch": 3, "at": "q = (1/11, 0, 0)", "equivalent_wavevectors": 6, "frequency_cm-1": 46, "speed_km_per_s": 7.0, "lifetime_ps": 29, "percent_of_heat": 9.1}, {"branch": 3, "at": "q = (0, 0, 1/3)", "equivalent_wavevectors": 2, "frequency_cm-1": 49, "speed_km_per_s": 6.0, "lifetime_ps": 48, "percent_of_heat": 5.4}, {"branch": 1, "at": "q = (1/11, 0, 0)", "equivalent_wavevectors": 6, "frequency_cm-1": 24, "speed_km_per_s": 3.6, "lifetime_ps": 63, "percent_of_heat": 5.4}, {"branch": 1, "at": "q = (1/11, 0, 1/3)", "equivalent_wavevectors": 6, "frequency_cm-1": 36, "speed_km_per_s": 3.4, "lifetime_ps": 49, "percent_of_heat": 3.9}, {"branch": 1, "at": "q = (0, 1/11, 1/3)", "equivalent_wavevectors": 6, "frequency_cm-1": 36, "speed_km_per_s": 3.3, "lifetime_ps": 42, "percent_of_heat": 3.2}, {"branch": 2, "at": "q = (1/11, 0, 0)", "equivalent_wavevectors": 6, "frequency_cm-1": 24, "speed_km_per_s": 3.6, "lifetime_ps": 36, "percent_of_heat": 3.0}, {"branch": 3, "at": "q = (1/11, 1/11, 0)", "equivalent_wavevectors": 6, "frequency_cm-1": 78, "speed_km_per_s": 6.8, "lifetime_ps": 8.9, "percent_of_heat": 2.2}, {"branch": 3, "at": "q = (1/11, 0, 1/3)", "equivalent_wavevectors": 6, "frequency_cm-1": 67, "speed_km_per_s": 6.3, "lifetime_ps": 8.1, "percent_of_heat": 2.2}], "heat_capacity_weighted_anharmonic_linewidth_percent_of_frequency": 4.4, "cubic_forces_at_classical_thermal_displacements_percent_of_harmonic": 21, "four_phonon_percent_of_heat_carrying_phonons_scattering": 12, "tunnelling_percent_of_conductivity": 11}, "structure": {"cell": {"a": 5.393, "c": 14.071}, "sites": [["Mn", "6a", 0, 0, 0], ["Sn", "6a", 0, 0, 0.2186], ["O", "18b", 0.0497, 0.3544, 0.2885]], "relaxed_in": "r²SCAN+U (U = 1.7 eV on Mn)", "starting_structure": "a calculated one from the Materials Cloud three-dimensional crystals database, as copied in the data set Massive Atomic Diversity"}, "ground_state": {"method": "r²SCAN+U", "program": "dft", "energy_above_hull_meV_per_atom": 14, "magnetic_order": "antiferromagnetic"}, "notes_on_the_results": {"notes": ["The conductivity would be 12% higher without four-phonon scattering, and unchanged in the relaxation-time approximation.", "Our own correction for the longest sound waves, which phono3py's mesh samples poorly, gives 14% of the conductivity.", "Tunnelling isn't calculated again for the mean values without four-phonon scattering, with one isotope of each element and in grains, but is held at 0.56 W/(m K).", "By the fitted force constants, the lowest optical mode at Γ is 142 cm⁻¹, moving the atoms mostly along c, with 76% of its kinetic energy on Mn and 23% on Sn; and the lowest mode of the waves that double the cell, at q = (0, 1/2, 1), is 97 cm⁻¹, with 52% of its kinetic energy on Sn, 32% on Mn and 16% on O.", "At 600 K its phonons are strongly damped. Heat then also shifts their frequencies, which is left out, and can change the value by a third or more.", "A separate calculation of its harmonic spectrum, by frozen waves, found no imaginary mode at its own wavevectors.", "The remaining notes are on the crystal's structure and ground state.", "Another structure of this formula, a measured one (COD 1004021) in space group R-3, lies 12 meV per atom below the crystal."]}, "run_times": {"this_property": ["Drawing of randomly displaced supercells: 2 s on 4 vCPUs (AMD EPYC).", "r²SCAN+U single point, 146 runs (spin-polarised): from 11 s (30 atoms, 18 k-points) to 45 s (50 atoms, 12 k-points) on 16 vCPUs, summing to 44 min.", "PBEsol+U single point, 3 runs (10 atoms, spin-polarised): from 12 s (108 k-points) to 27 s (400 k-points) on 4 vCPUs (AMD EPYC), summing to 61 s.", "PBEsol+U relaxation (10 atoms, 162 k-points, spin-polarised, 5 steps): 15 s on 16 vCPUs (AMD EPYC).", "PBEsol+U single point with band energies (10 atoms, 7×7×7 k-mesh, bands at 175 k-points, spin-polarised): 15 s on 16 vCPUs (AMD EPYC).", "PBEsol+U single point with band energies, 2 runs (10 atoms, 7×7×7 k-mesh, spin-polarised): 21 s (bands at 10 k-points) and 22 s (bands at 7 k-points) on 4 vCPUs (AMD EPYC).", "PBEsol+U DFPT permittivity and Born charges with their ground state (10 atoms, 6×6×6 k-mesh, 6×6×6 k-mesh for the field's response in a reduced basis, 800-point k-mesh for the sum of the electric susceptibility, spin-polarised): 2.8 min on 16 vCPUs (AMD EPYC).", "phono3py and FourPhonon, phonon Boltzmann transport with three-phonon scattering and randomly sampled four-phonon processes, after a fit of force constants to given forces (10 atoms, 1,089 three-phonon q-points): 4.2 min on 16 vCPUs (AMD EPYC).", "Together these used 14 vCPU-hours."]}}